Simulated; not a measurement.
{"formula": "LiCa3OsO6", "space_group": "R-3c", "property": "sound speeds, the Debye temperature, and rough estimates of the thermal conductivity", "method": {"name": "Christoffel's equation for sound, starting from the crystal as relaxed in vdW-DF2", "program": "VASP 6.6.1", "run_in": "vdW-DF2", "by_quantity": ["Debye temperature, longitudinal speed of sound, transverse speed of sound: vdW-DF2, from the elastic constants"], "in_general": "The elastic constants, from strained cells in the ground state's own method, give the speeds and the Debye temperature. Cahill's model gives the conductivity of a glass, and Slack's formula a rough one for the crystal, with no scattering calculated and the anharmonicity guessed from Poisson's ratio. In our test on 51 measured crystals, with r²SCAN's elastic constants, Slack's was typically off by a factor of 2.6, either way. The ground state's own program gives the stresses. Our own scripts fit the elastic constants to them, and apply the published formulas."}, "structure": {"cell": {"a": 9.496, "c": 10.969}, "sites": [["Li", "6a", 0, 0, 0.25], ["Ca", "18e", 0.3489, 0, 0.25], ["Os", "6b", 0, 0, 0], ["O", "36f", 0.0327, 0.1867, 0.3938]], "relaxed_in": "vdW-DF2", "starting_structure": "a measured one from the Crystallography Open Database"}, "values": {"longitudinal_sound_speed_of_a_polycrystal_in_km/s": 5.63, "shear_sound_speed_of_a_polycrystal_in_km/s": 3.1, "Debye_mean_of_the_sound_speeds_in_km/s": 3.43, "highest_sound_speed_in_any_direction_in_km/s": 6.29, "lowest_sound_speed_in_any_direction_in_km/s": 2.6, "acoustic_impedance_of_a_polycrystal_in_MRayl": 27.1, "Debye_temperature_from_the_elastic_constants_in_K": 434, "least_lattice_thermal_conductivity_at_300_K_by_Cahill's_model_in_W/(m_K)": 1.04, "lattice_thermal_conductivity_at_300_K_by_Slack's_formula_in_W/(m_K)": 3.5}, "notes_on_the_results": {"notes": ["Sound, from the elastic constants by VASP's vdW-DF2: in a polycrystal 5.63 km/s lengthwise and 3.10 in shear, from a bulk modulus of 90.7 GPa, a shear modulus of 46.3 GPa and a density of 4.81 g/cm³. Its acoustic impedance is 27.1 MRayl.", "The three waves' speeds in km/s are 5.43, 3.36 and 2.60 along a; 6.29, 3.36 and 3.36 along c. Over all directions they range from 2.60 to 6.29.", "Debye temperature: 434 K, from a mean speed of 3.43 km/s, which is over the single crystal's directions and weights the slowest waves most.", "Cahill's model gives 1.04 W/(m K) at 300 K for the conductivity that its lattice would have as a glass, which is roughly the least that it could have.", "Slack's formula gives 3.5 W/(m K) at 300 K, for 22 atoms in the primitive cell and a Grüneisen parameter of 1.67, which is only guessed from Poisson's ratio, 0.28. No scattering of phonons was calculated."]}, "run_times": {"this_calculation": ["The learned potential PET-OMat, finite-difference Hessian to precondition DFT's relaxation, 5 runs (22 atoms): 11 to 12 s each on 4 vCPUs (Intel Xeon), summing to 59 s.", "VASP, vdW-DF2 relaxation in a fixed cell for the elastic constants, 5 runs (22 atoms, 196 k-points, spin-polarised): from 9.1 min (2 steps) to 24 min (4 steps) on 32 vCPUs, summing to 83 min.", "VASP, vdW-DF2 single point for the elastic constants (22 atoms, 196 k-points, spin-polarised): 5.0 min on 32 vCPUs (AMD EPYC).", "Together these used 47 vCPU-hours."]}}